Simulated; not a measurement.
{"formula": "PdPtCu6", "space_group": "P4/mmm", "property": "plasma frequency and Fermi velocity", "method": {"name": "r²SCAN", "program": "The DFT code and BoltzTraP2 26.3.1", "known_error": "In our tests on 28 metals, its plasma frequencies missed the measured ones by 13% in the median and were mostly too high, most of all in the magnets Fe and FeSn, at 1.7 and 2.6 times the measured."}, "notes": ["BoltzTraP2 interpolated the bands from 195 irreducible k-points. The sums over the Fermi surface are at 300 K, without spin–orbit coupling. The plasma frequency is Drude's, unscreened. All electrons are taken to have one mean free path λ, which isn't calculated. Correlations that make electrons heavier are left out."], "values": {"plasma_frequency_eV": 6.78, "rms_fermi_velocity_1e5_m_per_s": 7.48, "resistivity_times_mean_free_path_1e-16_ohm_m2": 9.02, "lowest_plasma_frequency_eV": 6.77, "highest_plasma_frequency_eV": 6.79, "resistivity_times_mean_free_path_along_best_axis_1e-16_ohm_m2": 8.65, "resistivity_times_mean_free_path_along_worst_axis_1e-16_ohm_m2": 9.22}, "structure": {"cell": {"a": 3.677, "c": 7.363}, "sites": [["Pd", "1a", 0, 0, 0], ["Pt", "1b", 0, 0, 0.5], ["Cu", "1c", 0.5, 0.5, 0], ["Cu", "1d", 0.5, 0.5, 0.5], ["Cu", "4i", 0, 0.5, 0.2496]], "relaxed_in": "r²SCAN", "starting_structure": "a calculated one from the Alexandria database"}, "ground_state": {"method": "r²SCAN", "program": "dft", "energy_above_hull_meV_per_atom": 3, "magnetic_order": "none"}, "notes_on_the_results": {"notes": ["The plasma frequency is 6.79 eV in the ab plane and 6.77 along c, with a root mean square of 6.78. On their own k-mesh, these sums have 0.39 states per eV and atom at the Fermi level.", "The resistivity times λ is 9.22 × 10⁻¹⁶ Ω m² in the ab plane and 8.65 along c, with a harmonic mean of 9.02."]}, "run_times": {"this_property": ["r²SCAN single point with band energies, 2 runs (8 atoms, 432 k-points): 16 s (bands at 90 k-points) and 24 s (bands at 195 k-points) on 4 vCPUs (AMD EPYC).", "r²SCAN single point with band energies (8 atoms, 432 k-points, bands at 320 k-points): 13 s on 16 vCPUs (AMD EPYC).", "BoltzTraP2, band interpolation and Boltzmann transport, 2 runs (8 atoms, 7 bands): 18 s (195 irreducible k-points) and 19 s (90 irreducible k-points) on 4 vCPUs (Intel Xeon).", "Together these used 8.6 vCPU-minutes."]}}